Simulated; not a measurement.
{"title": "Cl* + H* → HCl(g), at the two atoms of one dimer (Si–Cl and Si–H) on otherwise H-covered Si(001)-2×1, strained by +3.0% in its plane", "sort": "recombinative desorption", "process": "epitaxy on Si from the vapour, or its doping, pretreatment or contamination", "equation": "Cl* + H* → HCl(g)", "surface": "H-covered Si(001)-2×1, strained by +3.0% in its plane: rows of dimers, eight to a cell. Each dangling bond bears H, except at the reacting site. The site is the two atoms of one dimer (Si and Si), of which the first bears Cl and the second H. In the equation, * marks a group on the surface.", "series": [{"series": "recombinative desorption, as the strain changes (reaction: Cl* + H* → HCl(g); crystal: Si; face: (001)-2×1; cover of the other sites: H; at the two atoms of one dimer (Si–Cl and Si–H))", "what_changes": "the strain", "here": "strained by +3.0% in its plane"}, {"series": "recombinative desorption, as the reaction changes (crystal: Si; face: (001)-2×1; cover of the other sites: H; site: the two atoms of one dimer; strain: strained by +3.0% in its plane)", "what_changes": "the reaction", "here": "Cl* + H* → HCl(g), at the two atoms of one dimer (Si–Cl and Si–H)"}, {"series": "recombinative desorption, as the cover of the other sites changes (reaction: Cl* + H* → HCl(g); crystal: Si; face: (001)-2×1; strain: strained by +3.0% in its plane; at the two atoms of one dimer (Si–Cl and Si–H))", "what_changes": "the cover of the other sites", "here": "H"}, {"series": "recombinative desorption, as the site changes (reaction: Cl* + H* → HCl(g); crystal: Si; face: (001)-2×1; cover of the other sites: H; strain: strained by +3.0% in its plane)", "what_changes": "the site", "here": "at the two atoms of one dimer (Si–Cl and Si–H)"}], "method": {"slab": "The slab has 7 atomic layers, and was built, before its strain, at the bulk's r²SCAN+rVV10 lattice constants. Its lowest two layers are held, as is the underside's ending of H. The top's reconstruction and cover were chosen, and weren't tested against others. For this record DFT relaxed all but the 64 held atoms of the slab's 160 (Si₁₁₂H₄₇Cl), in a periodic cell of 15.84 by 15.84 Å at 90° (2.51 nm²) that is 25 Å high.", "dft": "Plane-wave PAW DFT in our DFT code, with a cutoff of 510 eV (around which the plane waves fade out), the single k-point (0.25, 0.25), Gaussian smearing of 0.02 eV and a dipole correction. Each gas is one molecule in a box, at the same cutoff. Structures were converged on r²SCAN+rVV10's own forces, to 0.03 eV/Å unless a doubt says otherwise, by our optimiser, in which a learned potential only chooses the next point. Each energy is then a single point with a search for lower electronic states, magnetic ones included. The values in HSE06-D3(BJ), rev-vdW-DF2 and RPBE are such single points on r²SCAN+rVV10's structures, and not those methods' own minima or saddles. RPBE has no dispersion term, so can put a state that dispersion binds, as it does a large adsorbed molecule, far too high. The values on a finer k-mesh are single points on the same structures. VASP 6.6.1 repeated r²SCAN+rVV10's single points, with its own PAW datasets and a cutoff of 600 eV.", "search": "Paths were searched with the potential PET-MAD (PET-MAD-S 1.6, learned from r²SCAN without spin), with D3(BJ) added. From 3 choices of reacting atoms it relaxed 95 poses with the bonds half made, tried to climb from 3 of them to saddles, and drove the bonds from 10 other starts, and found 8 paths, repeats included. One of the lowest paths was then tried in DFT. A lower path, or another reaction altogether, may exist.", "clusters": "A value “on a cluster” is the slab's in HSE06-D3(BJ), plus the named method's less HSE06-D3(BJ)'s on H13ClSi9, which is cut from each structure around the reacting atoms, with H on its 12 cut bonds. A gas is its own cluster. Those runs are our DFT code's, all-electron and scalar-relativistic, with the functionals in x2c-TZVPPall with added diffuse functions, and with no counterpoise correction. CCSD(T) is on restricted Hartree–Fock orbitals, with a frozen core and frozen natural orbitals, in x2c-TZVPPall, and MP2 adds the step to x2c-QZVPPall with diffuse functions, without extrapolating. Whatever the cluster leaves out, such as most of a molecule's binding by dispersion, stays the hybrid's. As a test of the cut, the change from r²SCAN+rVV10 to HSE06-D3(BJ) in the reaction energy differs by 0.04 eV between cluster and slab, or 1% of that value.", "zero_point_terms": "They are harmonic, from the vibrations of 8 atoms at and around the reacting bonds, with all the others held. Each is for r²SCAN+rVV10's own states, and needn't suit a method whose value is between others."}, "known_errors": ["This sort of step missed our check against measurements. Against 6 measured barriers to the desorption of H₂ from Si, Ge and diamond, and of HCl and HBr from Ge, with zero-point terms added and the lowest of our mechanisms for each, r²SCAN+rVV10 was off by 0.33 eV on average (15% of their mean size), and too high in 4. On the same structures the error was 0.34 eV (15%) in HSE06-D3(BJ), 0.43 eV (19%) in rev-vdW-DF2, 0.49 eV (21%) in RPBE. Of 8 differences over 0.3 eV between those cases, r²SCAN+rVV10 had the right sign in 8, and was off by 0.63 eV (39%) on average. Most of the references rest on desorption peaks with an assumed prefactor, and are uncertain by about 15%. The largest misses, on diamond, are each for one mechanism. ", "In 94 random steps of this kind, a second search with two to four times the tries found a path more than 0.1 eV lower, or one with no barrier, in 6, where barriers averaged 1.0 eV. Six slower ones hadn't ended, and neither search can find a mechanism that wasn't among its routes.", "On our structures, mostly of non-metals, VASP's single points repeated 133 of r²SCAN+rVV10's barriers to 0.008 eV on average (1% of their mean size), and 159 reaction energies to 0.012 eV (1%). A finer k-mesh moved such values by under 0.01 eV on average (under 1%), and by 0.17 eV at most.", "Energies are electronic ones, extrapolated to no smearing, with no zero-point, thermal or entropy terms and no spin–orbit coupling. They hold for this slab and coverage, and the slab's size wasn't varied for this case."], "reacting_bonds": {"site_and_mechanism": "the two groups join and leave", "bonds_to_form": ["Cl160–H159"], "bonds_to_break": ["Si12–H159"], "pairs_that_the_search_drew_together": ["Si12–Cl160"], "bonds_free_to_break_or_stay": ["Si11–Cl160"]}, "outcome": "No saddle was found. The path rose to a shallow minimum 2.76 eV above its start. So as far as it was followed, the step needs only the rise to the products apart. The rest of the way to the gas wasn't calculated.", "values": [{"quantity": "rise with no saddle", "definition": "The energy of the products apart less that of the surface before the step. r²SCAN+rVV10 found no saddle on the way. The other methods didn't test for one.", "eV": {"r²SCAN+rVV10": 3.02, "CCSD(T) on a cluster": 2.89, "HSE06-D3(BJ)": 2.95, "rev-vdW-DF2": 2.79, "RPBE": 2.51, "ωB97M-V on a cluster": 3.09, "r²SCAN+rVV10 on a finer k-mesh": 3.02, "r²SCAN+rVV10 in VASP": 3.03}, "agreement": "The slab's 3 methods with dispersion span 0.23 eV, or 8% of r²SCAN+rVV10's value.", "zero_point_term_to_add_eV": {"r²SCAN+rVV10": -0.07}}, {"quantity": "reaction energy", "definition": "The energy of the products apart less that of the surface before the step. It's negative where the step releases energy. The surface after is the lowest of 3 relaxed forms.", "eV": {"r²SCAN+rVV10": 3.02, "CCSD(T) on a cluster": 2.89, "HSE06-D3(BJ)": 2.95, "rev-vdW-DF2": 2.79, "RPBE": 2.51, "ωB97M-V on a cluster": 3.09, "r²SCAN+rVV10 on a finer k-mesh": 3.02, "r²SCAN+rVV10 in VASP": 3.03}, "agreement": "The slab's 3 methods with dispersion agree on the sign, and span 0.23 eV, or 8% of r²SCAN+rVV10's value. RPBE, without dispersion, has the same sign as r²SCAN+rVV10.", "zero_point_term_to_add_eV": {"r²SCAN+rVV10": -0.07}}, {"quantity": "reaction energy before anything leaves", "definition": "The energy of the path's end less that of the surface before the step.", "eV": {"r²SCAN+rVV10": 2.76, "CCSD(T) on a cluster": 2.73, "HSE06-D3(BJ)": 2.65, "rev-vdW-DF2": 2.53, "RPBE": 2.46, "ωB97M-V on a cluster": 2.87, "r²SCAN+rVV10 on a finer k-mesh": 2.76, "r²SCAN+rVV10 in VASP": 2.76}, "agreement": "The slab's 3 methods with dispersion agree on the sign, and span 0.23 eV, or 8% of r²SCAN+rVV10's value. RPBE, without dispersion, has the same sign as r²SCAN+rVV10.", "zero_point_term_to_add_eV": {"r²SCAN+rVV10": -0.05}}, {"quantity": "desorption energy of what leaves", "definition": "The energy of the products apart less that of the path's end. It includes the surface's relaxation afterwards, and no barrier to it was searched for.", "eV": {"r²SCAN+rVV10": 0.26, "CCSD(T) on a cluster": 0.16, "HSE06-D3(BJ)": 0.3, "rev-vdW-DF2": 0.26, "RPBE": 0.05, "ωB97M-V on a cluster": 0.22, "r²SCAN+rVV10 on a finer k-mesh": 0.26, "r²SCAN+rVV10 in VASP": 0.26}, "agreement": "The slab's 3 methods with dispersion agree on the sign, and span 0.04 eV, or 15% of r²SCAN+rVV10's value. RPBE, without dispersion, has the same sign as r²SCAN+rVV10.", "zero_point_term_to_add_eV": {"r²SCAN+rVV10": -0.02}}], "states": {"about": "All of these are r²SCAN+rVV10's, unless a key names another method. An atom's number is its place in the cell, and a bonded neighbour is any atom within about 1.3 times the sum of the covalent radii, which at a saddle can be a mere contact. Energies count from the surface before the step, with any arriving gas far away. Stiff vibrations are the harmonic ones above 1300 cm⁻¹, of the atoms around the reacting bonds alone. Bader's charges are left out where their basins were doubtful, and on a slab with covalent bonds between like atoms, where their signs can mislead. Löwdin's are on another scale, and are too positive by the electrons that their orbitals miss, as their mean shows. A slab's gap and edges are those of the whole thin slab at its k-points, surface states and underside included, so they aren't the material's own. Those points omit Γ, so they can overstate even the slab's gap, and serve only to compare states. Where a molecule has no bound empty level, its LUMO is a state of its box. The dipole is the whole cell's, and is positive where its positive end is on top.", "in_order": [{"state": "the surface before the step", "is": "a minimum", "energy_eV": 0.0, "lengths_Å": {"Cl160–H159": 3.63, "Si12–H159": 1.49, "Si12–Cl160": 3.69, "Si11–Cl160": 2.09}, "stiff_vibrations_per_cm": [2159], "bonded_neighbours_Å": {"Si11": "Cl160 2.09, Si23 2.39, Si27 2.39, Si12 2.43", "Si12": "H159 1.49, Si24 2.39, Si28 2.39, Si11 2.43", "H159": "Si12 1.49", "Cl160": "Si11 2.09"}, "loewdin_charges_e": {"Si11": 0.37, "Si12": 0.14, "H159": -0.04, "Cl160": -0.25, "mean of all atoms": 0.04}, "gap_eV": {"r²SCAN+rVV10": 1.63, "HSE06-D3(BJ)": 2.08}, "band_edges_from_the_vacuum_eV": {"r²SCAN+rVV10": {"highest_filled": -5.52, "lowest_empty": -3.89}, "HSE06-D3(BJ)": {"highest_filled": -5.78, "lowest_empty": -3.69}}, "dipole_e_Å": 0.0}, {"state": "the path's start", "is": "a minimum", "energy_eV": 0.0, "lengths_Å": {"Cl160–H159": 3.63, "Si12–H159": 1.49, "Si12–Cl160": 3.69, "Si11–Cl160": 2.09}}, {"state": "the path's end", "is": "a minimum", "energy_eV": 2.76, "lengths_Å": {"Cl160–H159": 1.32, "Si12–H159": 2.36, "Si12–Cl160": 3.65, "Si11–Cl160": 4.01}, "stiff_vibrations_per_cm": [2325], "bonded_neighbours_Å": {"Si11": "Si12 2.29, Si27 2.35, Si23 2.35", "Si12": "Si11 2.29, Si28 2.39, Si24 2.39", "H159": "Cl160 1.32", "Cl160": "H159 1.32"}, "loewdin_charges_e": {"Si11": 0.21, "Si12": -0.15, "H159": 0.21, "Cl160": -0.23, "mean of all atoms": 0.04}, "gap_eV": {"r²SCAN+rVV10": 1.04, "HSE06-D3(BJ)": 1.42}, "dipole_e_Å": -0.17}, {"state": "the surface after the step", "is": "a minimum", "bonded_neighbours_Å": {"Si11": "Si12 2.27, Si23 2.35, Si27 2.35", "Si12": "Si11 2.27, Si24 2.38, Si28 2.38"}, "loewdin_charges_e": {"Si11": 0.15, "Si12": -0.11, "mean of all atoms": 0.04}, "gap_eV": {"r²SCAN+rVV10": 1.02, "HSE06-D3(BJ)": 1.37}, "band_edges_from_the_vacuum_eV": {"r²SCAN+rVV10": {"highest_filled": -5.0, "lowest_empty": -3.98}, "HSE06-D3(BJ)": {"highest_filled": -5.15, "lowest_empty": -3.78}}, "dipole_e_Å": 0.11}, {"state": "the leaving gas", "is": "a molecule of HCl", "lengths_Å": {"Cl160–H159": 1.28}, "stiff_vibrations_per_cm": [2972], "bonded_neighbours_Å": {"H159": "Cl160 1.28", "Cl160": "H159 1.28"}, "loewdin_charges_e": {"H159": 0.28, "Cl160": -0.19, "mean of all atoms": 0.05}, "homo_lumo_gap_eV": {"r²SCAN+rVV10": 7.77, "HSE06-D3(BJ)": 8.28}}]}, "structures": {"about": "Positions in Å of the reacting groups and the atoms that hold them, with the vacuum along +z. The slab is periodic in its plane, so two bonded atoms may be printed a cell apart. The minima and saddles are r²SCAN+rVV10's.", "the path's start": "Si11 8.68 7.92 14.74; Si12 11.11 7.92 14.77; Si23 8.04 5.93 13.59; Si24 11.75 5.94 13.60; Si27 8.04 9.90 13.59; Si28 11.75 9.90 13.60; H159 11.56 7.92 16.19; Cl160 7.97 7.92 16.70", "the path's end": "Si11 8.95 7.92 14.29; Si12 11.18 7.93 14.83; Si23 8.03 5.87 13.60; Si24 11.75 5.95 13.62; Si27 8.03 9.96 13.59; Si28 11.76 9.89 13.61; H159 10.45 7.04 16.90; Cl160 9.90 6.28 17.83"}, "run_times": ["relaxations with the learned potential PET-MAD and D3(BJ) (160 atoms): 43 s on 8 vCPUs (AMD EPYC).", "search for the step's paths with the learned potential PET-MAD and D3(BJ) (160 atoms): 4,730 s on 16 vCPUs (AMD EPYC).", "r²SCAN+rVV10 relaxation in our DFT code, with the learned potential PET-MAD choosing the steps, 4 runs (158 to 160 atoms): 82 to 122 s each on 16 vCPUs (AMD EPYC, Intel Xeon).", "r²SCAN+rVV10 single point in our DFT code, with a search for lower electronic states, 7 runs (158 to 160 atoms): 146 to 438 s each on 16 vCPUs (AMD EPYC).", "r²SCAN+rVV10 search for saddles and their ends in our DFT code, with the learned potential PET-MAD choosing the steps (160 atoms): 6,429 s on 16 vCPUs (AMD EPYC).", "r²SCAN+rVV10 relaxation of a molecule in our DFT code, with the learned potential PET-MAD choosing the steps (2 atoms): 27 s on 8 vCPUs (Intel Xeon).", "r²SCAN+rVV10 single point of a molecule in our DFT code, with a search for lower electronic states, 2 runs (2 atoms): 19 to 21 s each on 8 vCPUs (AMD EPYC).", "rev-vdW-DF2 single point of a molecule in our DFT code, with a search for lower electronic states (2 atoms): 16 s on 8 vCPUs (AMD EPYC).", "RPBE single point of a molecule in our DFT code, with a search for lower electronic states (2 atoms): 10 s on 8 vCPUs (AMD EPYC).", "HSE06-D3(BJ) single point of a molecule in our DFT code, with a search for lower electronic states (2 atoms): 18 s on 8 vCPUs (AMD EPYC).", "rev-vdW-DF2 single point in our DFT code, with a search for lower electronic states (160 atoms): 111 s on 16 vCPUs (AMD EPYC).", "RPBE single point in our DFT code, with a search for lower electronic states (160 atoms): 87 s on 16 vCPUs (AMD EPYC).", "HSE06-D3(BJ) single point in our DFT code, with a search for lower electronic states (160 atoms): 25 s on one H200.", "r²SCAN+rVV10 single point in our DFT code, with a search for lower electronic states (160 atoms): 470 s on 32 vCPUs (AMD EPYC).", "rev-vdW-DF2 single points on 2 structures in our DFT code, with a search for lower electronic states (160 atoms): 328 s on 16 vCPUs (AMD EPYC).", "RPBE single points on 2 structures in our DFT code, with a search for lower electronic states (160 atoms): 280 s on 16 vCPUs (AMD EPYC).", "HSE06-D3(BJ) single points on 2 structures in our DFT code, with a search for lower electronic states (160 atoms): 50 s on one H200.", "r²SCAN+rVV10 single points on 2 structures in our DFT code, with a search for lower electronic states (160 atoms): 888 s on 32 vCPUs (AMD EPYC).", "r²SCAN+rVV10 force constants by finite differences in our DFT code, 3 runs (158 to 160 atoms): 522 to 925 s each on 16 vCPUs (AMD EPYC).", "r²SCAN+rVV10 force constants by finite differences in our DFT code (2 atoms): 30 s on 8 vCPUs (AMD EPYC).", "single points of a molecule or a capped cluster in HSE06-D3(BJ), ωB97M-V, r²SCAN+rVV10, in a triple-zeta basis, in our DFT code, 4 runs (2 to 23 atoms): 3 to 27 s each on 8 vCPUs (AMD EPYC).", "CCSD(T) of a molecule or a capped cluster in a triple-zeta basis, with MP2 in a quadruple-zeta one, in our DFT code, 3 runs (21 to 23 atoms): 96 to 173 s each on 32 vCPUs (AMD EPYC, Intel Xeon).", "CCSD(T) of a molecule or a capped cluster in a triple-zeta basis, with MP2 in a quadruple-zeta one, in our DFT code (2 atoms): 3 s on 8 vCPUs (AMD EPYC)."]}